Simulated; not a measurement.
{"series": "exchange with a surface group, as the reaction changes (crystal: AlN; face: (000-1); cover of the other sites: H; at a surface N atom, with one top atom in four uncovered)", "what_changes": "the reaction", "about": "These values are gathered from the members' own records, and the series may have further members that aren't given here. A pair of members is compared in the methods that have both. The methods disagree on it if two put it in opposite orders, each by more than any stated margin, and it's otherwise too close to tell if one is within that margin. Signs are counted likewise. A percentage is null where the mean size is within the margin. Agreement between methods doesn't show that they're right.", "quantities": [{"quantity": "the barrier from the lowest earlier minimum on the surface to the saddle, in eV", "methods_and_checks": ["Plane-wave PAW DFT on slabs in the DFT code, with no zero-point terms. A learned potential proposed the structures, r²SCAN+rVV10 converged them, and any other method is a single point on those. This sort of step hasn't been checked against measurements. Where 17 of our saddles' energies from the gas were set against experiments, mostly for small molecules on silicon and metals, r²SCAN+rVV10 was off by 0.38 eV on average (70% of their mean size), and too low in 16. On the same structures the error was 0.30 eV (55%) in rev-vdW-DF2, 0.28 eV (51%) in RPBE. RPBE has no dispersion term, so can put a state that dispersion binds, as it does a large adsorbed molecule, far too high. The methods' agreement is therefore also counted without it."], "members": [{"member": "Al(CH₃)₃(g) + H* → Al(CH₃)₂* + CH₄(g)", "r²SCAN+rVV10": 1.35, "HSE06-D3(BJ)": 1.42, "rev-vdW-DF2": 1.26, "RPBE": 1.25, "ωB97M-V": 1.52}, {"member": "Ga(CH₃)₃(g) + H* → Ga(CH₃)₂* + CH₄(g)", "note": "Its own record lists a doubt.", "r²SCAN+rVV10": 1.43, "HSE06-D3(BJ)": 1.51, "rev-vdW-DF2": 1.33, "RPBE": 1.33, "ωB97M-V": 1.62}, {"member": "Ga(C₂H₅)₃(g) + H* → Ga(C₂H₅)₂* + C₂H₆(g)", "r²SCAN+rVV10": 1.23, "HSE06-D3(BJ)": 1.29, "rev-vdW-DF2": 1.13, "RPBE": 1.14, "ωB97M-V": 1.42}, {"member": "In(CH₃)₃(g) + H* → In(CH₃)₂* + CH₄(g)", "r²SCAN+rVV10": 1.33, "HSE06-D3(BJ)": 1.42, "rev-vdW-DF2": 1.24, "RPBE": 1.25, "ωB97M-V": 1.55}, {"member": "Mg(C₅H₅)₂(g) + H* → MgC₅H₅* + C₅H₆(g)", "note": "Its own record lists a doubt.", "r²SCAN+rVV10": 1.42, "HSE06-D3(BJ)": 1.43, "rev-vdW-DF2": 1.26, "RPBE": 1.44, "ωB97M-V": 1.59}, {"member": "SiH₄(g) + H* → SiH₃* + H₂(g)", "r²SCAN+rVV10": 0.71, "HSE06-D3(BJ)": 0.69, "rev-vdW-DF2": 0.75, "RPBE": 1.01, "ωB97M-V": 0.96}], "agreement": {"margin": 0.03, "all methods but RPBE": {"on_each_member's_sign": {"agree": 6, "disagree": 0}, "on_each_pair's_order": {"agree": 11, "disagree": 0, "too_close_to_tell": 4}}, "all methods": {"on_each_member's_sign": {"agree": 6, "disagree": 0}, "on_each_pair's_order": {"agree": 11, "disagree": 1, "too_close_to_tell": 3}}, "HSE06-D3(BJ) against r²SCAN+rVV10": {"on_each_member's_sign": {"agree": 6, "disagree": 0}, "on_each_pair's_order": {"agree": 11, "disagree": 0, "too_close_to_tell": 4}, "mean_difference": 0.0483, "mean_absolute_difference_as_percent_of_the_mean_size": 4.4, "mean_absolute_difference_in_changes_between_members_as_percent_of_their_mean_size": 18.4}, "rev-vdW-DF2 against r²SCAN+rVV10": {"on_each_member's_sign": {"agree": 6, "disagree": 0}, "on_each_pair's_order": {"agree": 11, "disagree": 0, "too_close_to_tell": 4}, "mean_difference": -0.0833, "mean_absolute_difference_as_percent_of_the_mean_size": 7.8, "mean_absolute_difference_in_changes_between_members_as_percent_of_their_mean_size": 24.8}, "ωB97M-V against r²SCAN+rVV10": {"on_each_member's_sign": {"agree": 6, "disagree": 0}, "on_each_pair's_order": {"agree": 13, "disagree": 0, "too_close_to_tell": 2}, "mean_difference": 0.198, "mean_absolute_difference_as_percent_of_the_mean_size": 15.9, "mean_absolute_difference_in_changes_between_members_as_percent_of_their_mean_size": 13.1}, "RPBE against r²SCAN+rVV10": {"on_each_member's_sign": {"agree": 6, "disagree": 0}, "on_each_pair's_order": {"agree": 13, "disagree": 0, "too_close_to_tell": 2}, "mean_difference": -0.00833, "mean_absolute_difference_as_percent_of_the_mean_size": 9.2, "mean_absolute_difference_in_changes_between_members_as_percent_of_their_mean_size": 56.6}}}, {"quantity": "the largest rise on the whole way from the reactants to the products, any desorption included, in eV", "methods_and_checks": ["Plane-wave PAW DFT on slabs in the DFT code, with no zero-point terms. A learned potential proposed the structures, r²SCAN+rVV10 converged them, and any other method is a single point on those. This sort of step hasn't been checked against measurements. Where 17 of our saddles' energies from the gas were set against experiments, mostly for small molecules on silicon and metals, r²SCAN+rVV10 was off by 0.38 eV on average (70% of their mean size), and too low in 16. On the same structures the error was 0.30 eV (55%) in rev-vdW-DF2, 0.28 eV (51%) in RPBE. RPBE has no dispersion term, so can put a state that dispersion binds, as it does a large adsorbed molecule, far too high. The methods' agreement is therefore also counted without it."], "members": [{"member": "Al(CH₃)₃(g) + H* → Al(CH₃)₂* + CH₄(g)", "r²SCAN+rVV10": 1.35, "HSE06-D3(BJ)": 1.42, "rev-vdW-DF2": 1.26, "RPBE": 1.25, "ωB97M-V": 1.52}, {"member": "Ga(CH₃)₃(g) + H* → Ga(CH₃)₂* + CH₄(g)", "note": "Its own record lists a doubt.", "r²SCAN+rVV10": 1.43, "HSE06-D3(BJ)": 1.51, "rev-vdW-DF2": 1.33, "RPBE": 1.33, "ωB97M-V": 1.62}, {"member": "Ga(C₂H₅)₃(g) + H* → Ga(C₂H₅)₂* + C₂H₆(g)", "r²SCAN+rVV10": 1.23, "HSE06-D3(BJ)": 1.29, "rev-vdW-DF2": 1.13, "RPBE": 1.14, "ωB97M-V": 1.42}, {"member": "In(CH₃)₃(g) + H* → In(CH₃)₂* + CH₄(g)", "r²SCAN+rVV10": 1.33, "HSE06-D3(BJ)": 1.42, "rev-vdW-DF2": 1.24, "RPBE": 1.25, "ωB97M-V": 1.55}, {"member": "Mg(C₅H₅)₂(g) + H* → MgC₅H₅* + C₅H₆(g)", "note": "Its own record lists a doubt.", "r²SCAN+rVV10": 1.42, "HSE06-D3(BJ)": 1.43, "rev-vdW-DF2": 1.26, "RPBE": 1.63, "ωB97M-V": 1.59}, {"member": "SiH₄(g) + H* → SiH₃* + H₂(g)", "r²SCAN+rVV10": 0.71, "HSE06-D3(BJ)": 0.69, "rev-vdW-DF2": 0.75, "RPBE": 1.09, "ωB97M-V": 0.96}], "agreement": {"margin": 0.03, "all methods but RPBE": {"on_each_member's_sign": {"agree": 6, "disagree": 0}, "on_each_pair's_order": {"agree": 11, "disagree": 0, "too_close_to_tell": 4}}, "all methods": {"on_each_member's_sign": {"agree": 6, "disagree": 0}, "on_each_pair's_order": {"agree": 11, "disagree": 1, "too_close_to_tell": 3}}, "HSE06-D3(BJ) against r²SCAN+rVV10": {"on_each_member's_sign": {"agree": 6, "disagree": 0}, "on_each_pair's_order": {"agree": 11, "disagree": 0, "too_close_to_tell": 4}, "mean_difference": 0.0483, "mean_absolute_difference_as_percent_of_the_mean_size": 4.4, "mean_absolute_difference_in_changes_between_members_as_percent_of_their_mean_size": 18.4}, "rev-vdW-DF2 against r²SCAN+rVV10": {"on_each_member's_sign": {"agree": 6, "disagree": 0}, "on_each_pair's_order": {"agree": 11, "disagree": 0, "too_close_to_tell": 4}, "mean_difference": -0.0833, "mean_absolute_difference_as_percent_of_the_mean_size": 7.8, "mean_absolute_difference_in_changes_between_members_as_percent_of_their_mean_size": 24.8}, "ωB97M-V against r²SCAN+rVV10": {"on_each_member's_sign": {"agree": 6, "disagree": 0}, "on_each_pair's_order": {"agree": 13, "disagree": 0, "too_close_to_tell": 2}, "mean_difference": 0.198, "mean_absolute_difference_as_percent_of_the_mean_size": 15.9, "mean_absolute_difference_in_changes_between_members_as_percent_of_their_mean_size": 13.1}, "RPBE against r²SCAN+rVV10": {"on_each_member's_sign": {"agree": 6, "disagree": 0}, "on_each_pair's_order": {"agree": 13, "disagree": 0, "too_close_to_tell": 2}, "mean_difference": 0.0367, "mean_absolute_difference_as_percent_of_the_mean_size": 12.9, "mean_absolute_difference_in_changes_between_members_as_percent_of_their_mean_size": 79.7}}}, {"quantity": "the saddle's energy from the gas, in eV", "methods_and_checks": ["Plane-wave PAW DFT on slabs in the DFT code, with no zero-point terms. A learned potential proposed the structures, r²SCAN+rVV10 converged them, and any other method is a single point on those. This sort of step hasn't been checked against measurements. Where 17 of our saddles' energies from the gas were set against experiments, mostly for small molecules on silicon and metals, r²SCAN+rVV10 was off by 0.38 eV on average (70% of their mean size), and too low in 16. On the same structures the error was 0.30 eV (55%) in rev-vdW-DF2, 0.28 eV (51%) in RPBE. RPBE has no dispersion term, so can put a state that dispersion binds, as it does a large adsorbed molecule, far too high. The methods' agreement is therefore also counted without it."], "members": [{"member": "Al(CH₃)₃(g) + H* → Al(CH₃)₂* + CH₄(g)", "r²SCAN+rVV10": -0.9, "HSE06-D3(BJ)": -1.05, "rev-vdW-DF2": -0.76, "RPBE": 0.31, "ωB97M-V": -0.79}, {"member": "Ga(CH₃)₃(g) + H* → Ga(CH₃)₂* + CH₄(g)", "note": "Its own record lists a doubt.", "r²SCAN+rVV10": -0.29, "HSE06-D3(BJ)": -0.41, "rev-vdW-DF2": -0.17, "RPBE": 0.94, "ωB97M-V": -0.15}, {"member": "Ga(C₂H₅)₃(g) + H* → Ga(C₂H₅)₂* + C₂H₆(g)", "r²SCAN+rVV10": -0.59, "HSE06-D3(BJ)": -0.75, "rev-vdW-DF2": -0.43, "RPBE": 1.09, "ωB97M-V": -0.49}, {"member": "In(CH₃)₃(g) + H* → In(CH₃)₂* + CH₄(g)", "r²SCAN+rVV10": -0.43, "HSE06-D3(BJ)": -0.55, "rev-vdW-DF2": -0.28, "RPBE": 0.81, "ωB97M-V": -0.28}, {"member": "Mg(C₅H₅)₂(g) + H* → MgC₅H₅* + C₅H₆(g)", "note": "Its own record lists a doubt.", "r²SCAN+rVV10": 0.45, "HSE06-D3(BJ)": 0.11, "rev-vdW-DF2": 0.36, "RPBE": 1.63, "ωB97M-V": 0.5}, {"member": "SiH₄(g) + H* → SiH₃* + H₂(g)", "r²SCAN+rVV10": 0.35, "HSE06-D3(BJ)": 0.18, "rev-vdW-DF2": 0.42, "RPBE": 1.09, "ωB97M-V": 0.53}], "agreement": {"margin": 0.03, "all methods but RPBE": {"on_each_member's_sign": {"agree": 6, "disagree": 0}, "on_each_pair's_order": {"agree": 14, "disagree": 1}}, "all methods": {"on_each_member's_sign": {"agree": 2, "disagree": 4}, "on_each_pair's_order": {"agree": 11, "disagree": 3, "too_close_to_tell": 1}}, "HSE06-D3(BJ) against r²SCAN+rVV10": {"on_each_member's_sign": {"agree": 6, "disagree": 0}, "on_each_pair's_order": {"agree": 14, "disagree": 1}, "mean_difference": -0.177, "mean_absolute_difference_as_percent_of_the_mean_size": 35.2, "mean_absolute_difference_in_changes_between_members_as_percent_of_their_mean_size": 13.0}, "rev-vdW-DF2 against r²SCAN+rVV10": {"on_each_member's_sign": {"agree": 6, "disagree": 0}, "on_each_pair's_order": {"agree": 14, "disagree": 1}, "mean_difference": 0.0917, "mean_absolute_difference_as_percent_of_the_mean_size": 24.3, "mean_absolute_difference_in_changes_between_members_as_percent_of_their_mean_size": 15.6}, "ωB97M-V against r²SCAN+rVV10": {"on_each_member's_sign": {"agree": 6, "disagree": 0}, "on_each_pair's_order": {"agree": 14, "disagree": 0, "too_close_to_tell": 1}, "mean_difference": 0.122, "mean_absolute_difference_as_percent_of_the_mean_size": 24.3, "mean_absolute_difference_in_changes_between_members_as_percent_of_their_mean_size": 8.5}, "RPBE against r²SCAN+rVV10": {"on_each_member's_sign": {"agree": 2, "disagree": 4}, "on_each_pair's_order": {"agree": 12, "disagree": 2, "too_close_to_tell": 1}, "mean_difference": 1.21, "mean_absolute_difference_as_percent_of_the_mean_size": 241.9, "mean_absolute_difference_in_changes_between_members_as_percent_of_their_mean_size": 50.5}}}, {"quantity": "the adsorption energy, in eV", "methods_and_checks": ["Plane-wave PAW DFT on slabs in the DFT code, with no zero-point terms. A learned potential proposed the structures, r²SCAN+rVV10 converged them, and any other method is a single point on those. This sort of step hasn't been checked against measurements. Where 17 of our saddles' energies from the gas were set against experiments, mostly for small molecules on silicon and metals, r²SCAN+rVV10 was off by 0.38 eV on average (70% of their mean size), and too low in 16. On the same structures the error was 0.30 eV (55%) in rev-vdW-DF2, 0.28 eV (51%) in RPBE. RPBE has no dispersion term, so can put a state that dispersion binds, as it does a large adsorbed molecule, far too high. The methods' agreement is therefore also counted without it."], "members": [{"member": "Al(CH₃)₃(g) + H* → Al(CH₃)₂* + CH₄(g)", "r²SCAN+rVV10": -2.25, "HSE06-D3(BJ)": -2.47, "rev-vdW-DF2": -2.02, "RPBE": -0.94, "ωB97M-V": -2.3}, {"member": "Ga(CH₃)₃(g) + H* → Ga(CH₃)₂* + CH₄(g)", "note": "Its own record lists a doubt.", "r²SCAN+rVV10": -1.73, "HSE06-D3(BJ)": -1.92, "rev-vdW-DF2": -1.5, "RPBE": -0.39, "ωB97M-V": -1.77}, {"member": "Ga(C₂H₅)₃(g) + H* → Ga(C₂H₅)₂* + C₂H₆(g)", "r²SCAN+rVV10": -1.82, "HSE06-D3(BJ)": -2.04, "rev-vdW-DF2": -1.57, "RPBE": -0.05, "ωB97M-V": -1.9}, {"member": "In(CH₃)₃(g) + H* → In(CH₃)₂* + CH₄(g)", "r²SCAN+rVV10": -1.76, "HSE06-D3(BJ)": -1.97, "rev-vdW-DF2": -1.52, "RPBE": -0.44, "ωB97M-V": -1.83}, {"member": "Mg(C₅H₅)₂(g) + H* → MgC₅H₅* + C₅H₆(g)", "note": "Its own record lists a doubt.", "r²SCAN+rVV10": -0.97, "HSE06-D3(BJ)": -1.32, "rev-vdW-DF2": -0.9, "RPBE": 0.52, "ωB97M-V": -1.09}, {"member": "SiH₄(g) + H* → SiH₃* + H₂(g)", "r²SCAN+rVV10": -0.36, "HSE06-D3(BJ)": -0.51, "rev-vdW-DF2": -0.33, "RPBE": 0.09, "ωB97M-V": -0.43}], "agreement": {"margin": 0.03, "all methods but RPBE": {"on_each_member's_sign": {"agree": 6, "disagree": 0}, "on_each_pair's_order": {"agree": 14, "disagree": 0, "too_close_to_tell": 1}}, "all methods": {"on_each_member's_sign": {"agree": 4, "disagree": 2}, "on_each_pair's_order": {"agree": 11, "disagree": 3, "too_close_to_tell": 1}}, "HSE06-D3(BJ) against r²SCAN+rVV10": {"on_each_member's_sign": {"agree": 6, "disagree": 0}, "on_each_pair's_order": {"agree": 14, "disagree": 0, "too_close_to_tell": 1}, "mean_difference": -0.223, "mean_absolute_difference_as_percent_of_the_mean_size": 15.1, "mean_absolute_difference_in_changes_between_members_as_percent_of_their_mean_size": 9.1}, "rev-vdW-DF2 against r²SCAN+rVV10": {"on_each_member's_sign": {"agree": 6, "disagree": 0}, "on_each_pair's_order": {"agree": 14, "disagree": 0, "too_close_to_tell": 1}, "mean_difference": 0.175, "mean_absolute_difference_as_percent_of_the_mean_size": 11.8, "mean_absolute_difference_in_changes_between_members_as_percent_of_their_mean_size": 13.4}, "ωB97M-V against r²SCAN+rVV10": {"on_each_member's_sign": {"agree": 6, "disagree": 0}, "on_each_pair's_order": {"agree": 14, "disagree": 0, "too_close_to_tell": 1}, "mean_difference": -0.0717, "mean_absolute_difference_as_percent_of_the_mean_size": 4.8, "mean_absolute_difference_in_changes_between_members_as_percent_of_their_mean_size": 4.1}, "RPBE against r²SCAN+rVV10": {"on_each_member's_sign": {"agree": 4, "disagree": 2}, "on_each_pair's_order": {"agree": 11, "disagree": 3, "too_close_to_tell": 1}, "mean_difference": 1.28, "mean_absolute_difference_as_percent_of_the_mean_size": 86.4, "mean_absolute_difference_in_changes_between_members_as_percent_of_their_mean_size": 59.5}}}, {"quantity": "the reaction energy, in eV", "methods_and_checks": ["Plane-wave PAW DFT on slabs in the DFT code, with no zero-point terms. A learned potential proposed the structures, r²SCAN+rVV10 converged them, and any other method is a single point on those. This sort of step hasn't been checked against measurements. Where 17 of our saddles' energies from the gas were set against experiments, mostly for small molecules on silicon and metals, r²SCAN+rVV10 was off by 0.38 eV on average (70% of their mean size), and too low in 16. On the same structures the error was 0.30 eV (55%) in rev-vdW-DF2, 0.28 eV (51%) in RPBE. RPBE has no dispersion term, so can put a state that dispersion binds, as it does a large adsorbed molecule, far too high. The methods' agreement is therefore also counted without it."], "members": [{"member": "Al(CH₃)₃(g) + H* → Al(CH₃)₂* + CH₄(g)", "r²SCAN+rVV10": -1.67, "HSE06-D3(BJ)": -1.85, "rev-vdW-DF2": -1.57, "RPBE": -0.97, "ωB97M-V": -1.7}, {"member": "Ga(CH₃)₃(g) + H* → Ga(CH₃)₂* + CH₄(g)", "note": "Its own record lists a doubt.", "r²SCAN+rVV10": -1.02, "HSE06-D3(BJ)": -1.17, "rev-vdW-DF2": -0.93, "RPBE": -0.29, "ωB97M-V": -1.03}, {"member": "Ga(C₂H₅)₃(g) + H* → Ga(C₂H₅)₂* + C₂H₆(g)", "r²SCAN+rVV10": -1.17, "HSE06-D3(BJ)": -1.35, "rev-vdW-DF2": -1.05, "RPBE": -0.28, "ωB97M-V": -1.19}, {"member": "In(CH₃)₃(g) + H* → In(CH₃)₂* + CH₄(g)", "r²SCAN+rVV10": -1.33, "HSE06-D3(BJ)": -1.46, "rev-vdW-DF2": -1.19, "RPBE": -0.53, "ωB97M-V": -1.32}, {"member": "Mg(C₅H₅)₂(g) + H* → MgC₅H₅* + C₅H₆(g)", "note": "Its own record lists a doubt.", "r²SCAN+rVV10": 0.02, "HSE06-D3(BJ)": -0.28, "rev-vdW-DF2": -0.07, "RPBE": 0.28, "ωB97M-V": -0.11}, {"member": "SiH₄(g) + H* → SiH₃* + H₂(g)", "r²SCAN+rVV10": -0.5, "HSE06-D3(BJ)": -0.59, "rev-vdW-DF2": -0.46, "RPBE": 0.01, "ωB97M-V": -0.52}], "agreement": {"margin": 0.03, "all methods but RPBE": {"on_each_member's_sign": {"agree": 5, "disagree": 0, "too_close_to_tell": 1}, "on_each_pair's_order": {"agree": 15, "disagree": 0}}, "all methods": {"on_each_member's_sign": {"agree": 4, "disagree": 1, "too_close_to_tell": 1}, "on_each_pair's_order": {"agree": 14, "disagree": 0, "too_close_to_tell": 1}}, "HSE06-D3(BJ) against r²SCAN+rVV10": {"on_each_member's_sign": {"agree": 5, "disagree": 0, "too_close_to_tell": 1}, "on_each_pair's_order": {"agree": 15, "disagree": 0}, "mean_difference": -0.172, "mean_absolute_difference_as_percent_of_the_mean_size": 18.0, "mean_absolute_difference_in_changes_between_members_as_percent_of_their_mean_size": 11.1}, "rev-vdW-DF2 against r²SCAN+rVV10": {"on_each_member's_sign": {"agree": 5, "disagree": 0, "too_close_to_tell": 1}, "on_each_pair's_order": {"agree": 15, "disagree": 0}, "mean_difference": 0.0667, "mean_absolute_difference_as_percent_of_the_mean_size": 10.2, "mean_absolute_difference_in_changes_between_members_as_percent_of_their_mean_size": 12.6}, "ωB97M-V against r²SCAN+rVV10": {"on_each_member's_sign": {"agree": 5, "disagree": 0, "too_close_to_tell": 1}, "on_each_pair's_order": {"agree": 15, "disagree": 0}, "mean_difference": -0.0333, "mean_absolute_difference_as_percent_of_the_mean_size": 3.9, "mean_absolute_difference_in_changes_between_members_as_percent_of_their_mean_size": 6.9}, "RPBE against r²SCAN+rVV10": {"on_each_member's_sign": {"agree": 4, "disagree": 0, "too_close_to_tell": 2}, "on_each_pair's_order": {"agree": 14, "disagree": 0, "too_close_to_tell": 1}, "mean_difference": 0.648, "mean_absolute_difference_as_percent_of_the_mean_size": 68.1, "mean_absolute_difference_in_changes_between_members_as_percent_of_their_mean_size": 36.5}}}]}